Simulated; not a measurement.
{"formula": "CaAgAs", "space_group": "P6_3mc", "property": "spin–orbit splittings at the band edges", "method": {"name": "r²SCAN with spin–orbit coupling", "program": "dft", "known_error": "In our tests on 11 semiconductors with no atom heavier than tellurium, r²SCAN's split-off energies were typically 5% under the measured ones (in Carrier and Wei, arXiv:cond-mat/0403409), while its gaps are usually too narrow, and its spin splittings have had only one test against measurement (Sakano et al., arXiv:1205.3005)."}, "notes": ["The bands, and so the gap, were made self-consistent with spin–orbit coupling, with no atom moved."], "caution": "Some of these results are doubtful; see the notes after them.", "structure": {"cell": {"a": 4.466, "c": 7.684}, "sites": [["Ca", "2a", 0, 0, 0], ["Ag", "2b", "1/3", "2/3", 0.232], ["As", "2b", "1/3", "2/3", 0.7798]], "relaxed_in": "r²SCAN", "starting_structure": "a calculated one from the Open Quantum Materials Database"}, "values": {"r²SCAN_gap_without_the_coupling_eV": 0.3, "r²SCAN_gap_with_the_coupling_eV": 0.25, "valence_spin_splitting_meV": 0, "valence_spin_splitting_coefficient_α_eV_Å": "under 0.05", "conduction_spin_splitting_meV": 6, "conduction_spin_splitting_coefficient_α_eV_Å": 0.77}, "ground_state": {"method": "r²SCAN", "program": "dft", "energy_above_hull_meV_per_atom": 41, "magnetic_order": "none"}, "notes_on_the_results": {"notes": ["r²SCAN's gap with the coupling, 0.25 eV, is well under HSE06's with spin–orbit coupling, 0.46, which can make the spin splittings many times too large.", "Without the coupling, neither edge is a threefold level that lies clear of the other bands, so no split-off energy is given.", "Spins at the valence edge: the band's two branches lie within 1 meV of each other. Near Γ they have no splitting that is linear in k, or one with a coefficient under 0.05 eV Å. The fit gives about 0.012, which is too small to be resolved here.", "Spins at the conduction edge: the band's two branches lie 6.5 meV apart. The edge lies 0.004 Å⁻¹ from Γ, where time reversal makes them meet, and 1.1 meV lower than the band there. Near Γ they part by 2αk, with a linear coefficient α of 0.77 eV Å across [0 0 1] and next to nothing along it. The spins circle round the point at right angles to k, in Rashba's pattern. Their component along any one axis makes up at most 50% of their squared length, with each direction of k weighted by its splitting squared. Rashba's pattern makes up 100% of the spins' squared length, with the same weights.", "The remaining notes are on the crystal's structure and ground state.", "The crystal lies 41 meV per atom above another structure of this formula, a measured one (COD 7209305) in space group P-62m.", "In r²SCAN, a gap as narrow as this crystal's is often half the real one, or less."]}, "run_times": {"this_property": ["r²SCAN+SOC single point with band energies (6 atoms, 144 k-points, with a search for the band edges over many further k-points): 10 s on 16 vCPUs (AMD EPYC)."]}}